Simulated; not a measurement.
{"material": "β-AlGaO₃/β-Al₀.₇₅Ga₁.₂₅O₃ on β-Al₀.₂₅Ga₁.₇₅O₃(010)", "family": "junctions of β-Ga₂O₃'s alloys", "design": {"substrate": "beta-Al0.25Ga1.75O3", "face": "010", "first": "beta-AlGaO3", "second": "beta-Al0.75Ga1.25O3"}, "junction": "β-AlGaO₃/β-Al₀.₇₅Ga₁.₂₅O₃ on β-Al₀.₂₅Ga₁.₇₅O₃(010)", "structure": "β-gallia", "substrate": "β-Al₀.₂₅Ga₁.₇₅O₃", "face": "(010)", "method": {"program": "dft", "version": "0.2.0 for most permittivities and relaxations of superlattices", "settings": "PAW at 520 eV. Each layer is relaxed in r²SCAN as a strained bulk crystal. Its band edges are those of a dielectric-dependent hybrid, which is PBE0 with its share of exact exchange set once to the inverse of the layer's electronic permittivity in r²SCAN. r²SCAN adds the shifts from a finer k-mesh and from spin–orbit coupling. The potentials at the atoms of an r²SCAN superlattice line up the two layers, whose middles are held while the interfaces relax, and the barriers are the mean of its two interfaces'."}, "check_against_measurements": {"summary": "The barrier for electrons was compared with 10 measured junctions of β-(Al,Ga)₂O₃ on β-Ga₂O₃ (Bhuiyan et al., 2020, 2021 and 2023; Wakabayashi et al., 2018), each a valence offset from photoemission plus measured gaps, with up to 52% Al, which was rounded to eighths. Its mean error was 0.07 eV in a value and 0.12 eV in a change between two junctions, but nine of the ten come from one laboratory and are uncertain by 0.15 to 0.2 eV, and four are on (100), which isn't offered here since its calculated value depends by up to 0.2 eV on where the alloy's cell is cut. The barrier for holes, on which the type of alignment rests, failed its check, and the face's effect, alloys with In or more Al, other substrates and the gaps are unchecked.", "properties": {"barrier for electrons": {"bar": "met", "least_change_taken_as_resolved": "0.2 eV"}}, "failed": {"barrier for holes": "an error in a change of 0.133 eV, against a bar of 0.06 and 0.125 for predicting no change"}}, "warnings": "An alloy is one small ordered cell, the interfaces are undoped, and the atoms don't vibrate. Whether a layer could be grown, or would relax its strain, separate or take another structure, is untested.", "definitions": "The barrier for electrons is the second layer's conduction edge less the first's, and that for holes is the first's valence edge less the second's. Of the four methods, the last is the result, and the only one that the check against measurements speaks of. The substrate only sets the lattice in the plane. Strain is positive under tension, against a lattice that in an alloy is interpolated linearly between calculated ones.", "barriers_from_the_first_layer_into_the_second_eV": {"r²SCAN": {"electrons": -0.295, "holes": 0.062}, "HSE06": {"electrons": -0.285, "holes": 0.05}, "dielectric-dependent hybrid": {"electrons": -0.322, "holes": -0.024}, "that hybrid with spin–orbit coupling": {"electrons": -0.322, "holes": -0.024}}, "calculated_alignment": "between straddling and staggered, as one barrier is under 0.1 eV", "layers": [{"material": "β-AlGaO₃", "is_an_ordered_model_of_an_alloy": true, "strains_along_the_cell_vectors_in_the_plane_percent": [1.24, 1.39], "principal_strains_in_the_plane_percent": [1.22, 1.45], "strain_along_the_growth_percent": -1.38, "mean_bonds_A": {"Al–O": 1.938, "Ga–O in tetrahedra": 1.85}, "electronic_permittivity_r2scan": 3.36, "share_of_exact_exchange": 0.298, "orbitals_of_the_edges_r2scan": {"valence": {"O 2p": 0.981, "Ga 4p": 0.007}, "conduction": {"O 2s": 0.302, "O 2p": 0.06, "Al 3s": 0.197, "Ga 4s": 0.424, "Ga 4p": 0.015}}, "gap_eV": {"r²SCAN": 3.801, "HSE06": 4.948, "dielectric-dependent hybrid": 6.194, "that hybrid with spin–orbit coupling": 6.194}, "structure_before_relaxing_A": {"symbols": ["O", "O", "O", "O", "O", "O", "O", "O", "O", "O", "O", "O", "Al", "Al", "Al", "Al", "Ga", "Ga", "Ga", "Ga"], "cell": [[5.785, 0.0, 0.0], [-2.9179, 11.843862, 0.0], [0.0, 0.0, 2.950434]], "positions": [[0.154896, 1.954237, 0.0], [2.752158, 2.048988, 0.0], [0.039466, 5.874555, 0.0], [2.827633, 5.969306, 0.0], [0.114941, 9.794874, 0.0], [2.712203, 9.889625, 0.0], [4.286583, 0.047375, 1.475217], [1.573892, 3.872943, 1.475217], [4.171153, 3.967694, 1.475217], [-1.304054, 7.876168, 1.475217], [1.293208, 7.970919, 1.475217], [-1.419484, 11.796486, 1.475217], [2.976424, 4.026913, 0.0], [-0.109324, 7.816949, 0.0], [1.349626, 1.895018, 1.475217], [1.517474, 9.948844, 1.475217], [4.336464, 1.065948, 0.0], [-1.469364, 10.777914, 0.0], [-0.010414, 4.855983, 1.475217], [2.877514, 6.987878, 1.475217]]}, "structure_after_relaxing_A": {"symbols": ["O", "O", "O", "O", "O", "O", "O", "O", "O", "O", "O", "O", "Al", "Al", "Al", "Al", "Ga", "Ga", "Ga", "Ga"], "cell": [[5.785, 0.0, 0.0], [-2.9179, 11.843862, 0.0], [0.0, 0.0, 2.932903]], "positions": [[0.199798, 1.932201, 0.0], [2.744019, 2.080499, 0.0], [0.042991, 5.938378, 0.0], [2.824108, 5.905484, -0.0], [0.123081, 9.763363, 0.0], [2.667302, 9.91166, 0.0], [4.283059, -0.016447, 1.466451], [1.582031, 3.841432, 1.466451], [4.126252, 3.989729, 1.466451], [-1.259153, 7.854132, 1.466451], [1.285069, 8.00243, 1.466451], [-1.415959, 11.860309, 1.466451], [2.943689, 4.03186, 0.0], [-0.076589, 7.812002, 0.0], [1.382361, 1.890071, 1.466451], [1.484739, 9.953791, 1.466451], [4.347269, 1.083007, 0.0], [-1.480169, 10.760854, -0.0], [-0.021219, 4.838923, 1.466451], [2.888319, 7.004938, 1.466451]]}}, {"material": "β-Al₀.₇₅Ga₁.₂₅O₃", "is_an_ordered_model_of_an_alloy": true, "strains_along_the_cell_vectors_in_the_plane_percent": [0.82, 0.93], "principal_strains_in_the_plane_percent": [0.81, 0.96], "strain_along_the_growth_percent": -1.03, "mean_bonds_A": {"Al–O": 1.939, "Ga–O": 1.992, "Ga–O in tetrahedra": 1.847}, "electronic_permittivity_r2scan": 3.46, "share_of_exact_exchange": 0.289, "orbitals_of_the_edges_r2scan": {"valence": {"O 2p": 0.985, "Ga 4p": 0.005}, "conduction": {"O 2s": 0.304, "O 2p": 0.053, "Al 3s": 0.129, "Ga 4s": 0.495, "Ga 4p": 0.016}}, "gap_eV": {"r²SCAN": 3.568, "HSE06": 4.713, "dielectric-dependent hybrid": 5.847, "that hybrid with spin–orbit coupling": 5.848}, "structure_before_relaxing_A": {"symbols": ["O", "O", "O", "O", "O", "O", "O", "O", "O", "O", "O", "O", "Al", "Al", "Al", "Ga", "Ga", "Ga", "Ga", "Ga"], "cell": [[5.785, 0.0, 0.0], [-2.9179, 11.843862, 0.0], [0.0, 0.0, 2.975213]], "positions": [[0.154896, 1.954237, 0.0], [2.752158, 2.048988, 0.0], [0.039466, 5.874555, 0.0], [2.827633, 5.969306, 0.0], [0.114941, 9.794874, 0.0], [2.712203, 9.889625, 0.0], [4.286583, 0.047375, 1.487607], [1.573892, 3.872943, 1.487607], [4.171153, 3.967694, 1.487607], [-1.304054, 7.876168, 1.487607], [1.293208, 7.970919, 1.487607], [-1.419484, 11.796486, 1.487607], [2.976424, 4.026913, 0.0], [-0.109324, 7.816949, 0.0], [1.349626, 1.895018, 1.487607], [1.517474, 9.948844, 1.487607], [4.336464, 1.065948, 0.0], [-1.469364, 10.777914, 0.0], [-0.010414, 4.855983, 1.487607], [2.877514, 6.987878, 1.487607]]}, "structure_after_relaxing_A": {"symbols": ["O", "O", "O", "O", "O", "O", "O", "O", "O", "O", "O", "O", "Al", "Al", "Al", "Ga", "Ga", "Ga", "Ga", "Ga"], "cell": [[5.785, 0.0, 0.0], [-2.9179, 11.843862, 0.0], [0.0, 0.0, 2.96015]], "positions": [[0.214861, 1.959592, -0.0], [2.740147, 2.099738, -0.0], [0.02911, 5.90892, -0.0], [2.821825, 5.890413, -0.0], [0.083096, 9.738866, -0.0], [2.730902, 9.892472, -0.0], [4.289339, 0.056645, 1.480075], [1.583098, 3.847667, 1.480075], [4.12092, 3.977496, 1.480075], [-1.268194, 7.814347, 1.480075], [1.261799, 7.938604, 1.480075], [-1.408638, 11.886371, 1.480075], [2.942292, 4.033036, -0.0], [-0.099669, 7.778063, -0.0], [1.387064, 1.915685, 1.480075], [1.494576, 9.956505, 1.480075], [4.355614, 1.136865, -0.0], [-1.458576, 10.804021, -0.0], [-0.027605, 4.828384, 1.480075], [2.879034, 6.974926, 1.480075]]}}], "superlattice": {"thicknesses_A": {"β-Al₀.₇₅Ga₁.₂₅O₃": 10.4, "β-AlGaO₃": 10.3}, "atoms_held": [2, 5, 9, 12, 16, 19, 22, 25, 29, 32, 36, 39, 44, 47, 50, 53, 58, 61, 64, 67, 71, 74, 78, 81, 85, 88, 93, 96, 100, 103, 107, 110, 113, 116, 121, 124, 127, 130, 135, 138], "structure_before_relaxing_A": {"symbols": ["O", "O", "O", "O", "O", "O", "O", "O", "O", "O", "O", "O", "O", "O", "O", "O", "O", "O", "O", "O", "O", "O", "O", "O", "O", "O", "O", "O", "O", "O", "O", "O", "O", "O", "O", "O", "O", "O", "O", "O", "O", "O", "Al", "Al", "Al", "Al", "Al", "Al", "Al", "Al", "Al", "Al", "Ga", "Ga", "Ga", "Ga", "Ga", "Ga", "Ga", "Ga", "Ga", "Ga", "Ga", "Ga", "Ga", "Ga", "Ga", "Ga", "Ga", "Ga", "O", "O", "O", "O", "O", "O", "O", "O", "O", "O", "O", "O", "O", "O", "O", "O", "O", "O", "O", "O", "O", "O", "O", "O", "O", "O", "O", "O", "O", "O", "O", "O", "O", "O", "O", "O", "O", "O", "O", "O", "O", "O", "Al", "Al", "Al", "Al", "Al", "Al", "Al", "Al", "Al", "Al", "Al", "Al", "Al", "Al", "Ga", "Ga", "Ga", "Ga", "Ga", "Ga", "Ga", "Ga", "Ga", "Ga", "Ga", "Ga", "Ga", "Ga"], "cell": [[5.785, 0.0, 0.0], [-2.9179, 11.843862, 0.0], [0.0, 0.0, 20.625686]], "positions": [[0.214861, 1.959592, 0.0], [0.214861, 1.959592, 2.96015], [0.214861, 1.959592, 5.9203], [0.214861, 1.959592, 8.88045], [2.740147, 2.099738, 2.96015], [2.740147, 2.099738, 5.9203], [2.740147, 2.099738, 8.88045], [0.02911, 5.90892, 0.0], [0.02911, 5.90892, 2.96015], [0.02911, 5.90892, 5.9203], [0.02911, 5.90892, 8.88045], [2.821825, 5.890413, 2.96015], [2.821825, 5.890413, 5.9203], [2.821825, 5.890413, 8.88045], [0.083096, 9.738866, 0.0], [0.083096, 9.738866, 2.96015], [0.083096, 9.738866, 5.9203], [0.083096, 9.738866, 8.88045], [2.730902, 9.892472, 2.96015], [2.730902, 9.892472, 5.9203], [2.730902, 9.892472, 8.88045], [4.289339, 0.056645, 1.480075], [4.289339, 0.056645, 4.440225], [4.289339, 0.056645, 7.400375], [1.583098, 3.847667, 1.480075], [1.583098, 3.847667, 4.440225], [1.583098, 3.847667, 7.400375], [1.583098, 3.847667, 10.360525], [4.12092, 3.977496, 1.480075], [4.12092, 3.977496, 4.440225], [4.12092, 3.977496, 7.400375], [-1.268194, 7.814347, 1.480075], [-1.268194, 7.814347, 4.440225], [-1.268194, 7.814347, 7.400375], [-1.268194, 7.814347, 10.360525], [1.261799, 7.938604, 1.480075], [1.261799, 7.938604, 4.440225], [1.261799, 7.938604, 7.400375], [1.509262, 0.042509, 1.480075], [1.509262, 0.042509, 4.440225], [1.509262, 0.042509, 7.400375], [1.509262, 0.042509, 10.360525], [2.942292, 4.033036, 0.0], [2.942292, 4.033036, 2.96015], [2.942292, 4.033036, 5.9203], [2.942292, 4.033036, 8.88045], [-0.099669, 7.778063, 2.96015], [-0.099669, 7.778063, 5.9203], [-0.099669, 7.778063, 8.88045], [1.387064, 1.915685, 1.480075], [1.387064, 1.915685, 4.440225], [1.387064, 1.915685, 7.400375], [1.494576, 9.956505, 1.480075], [1.494576, 9.956505, 4.440225], [1.494576, 9.956505, 7.400375], [1.494576, 9.956505, 10.360525], [4.355614, 1.136865, 0.0], [4.355614, 1.136865, 2.96015], [4.355614, 1.136865, 5.9203], [4.355614, 1.136865, 8.88045], [-1.458576, 10.804021, 2.96015], [-1.458576, 10.804021, 5.9203], [-1.458576, 10.804021, 8.88045], [-0.027605, 4.828384, 1.480075], [-0.027605, 4.828384, 4.440225], [-0.027605, 4.828384, 7.400375], [2.879034, 6.974926, 1.480075], [2.879034, 6.974926, 4.440225], [2.879034, 6.974926, 7.400375], [2.879034, 6.974926, 10.360525], [0.199798, 1.932201, 11.826977], [0.199798, 1.932201, 14.75988], [0.199798, 1.932201, 17.692783], [2.744019, 2.080499, 11.826977], [2.744019, 2.080499, 14.75988], [2.744019, 2.080499, 17.692783], [2.744019, 2.080499, 0.0], [0.042991, 5.938378, 11.826977], [0.042991, 5.938378, 14.75988], [0.042991, 5.938378, 17.692783], [2.824108, 5.905484, 11.826977], [2.824108, 5.905484, 14.75988], [2.824108, 5.905484, 17.692783], [2.824108, 5.905484, 0.0], [0.123081, 9.763363, 11.826977], [0.123081, 9.763363, 14.75988], [0.123081, 9.763363, 17.692783], [2.667302, 9.91166, 11.826977], [2.667302, 9.91166, 14.75988], [2.667302, 9.91166, 17.692783], [2.667302, 9.91166, 0.0], [1.365159, 11.827415, 10.360525], [1.365159, 11.827415, 13.293428], [1.365159, 11.827415, 16.226331], [1.365159, 11.827415, 19.159234], [1.582031, 3.841432, 13.293428], [1.582031, 3.841432, 16.226331], [1.582031, 3.841432, 19.159234], [4.126252, 3.989729, 10.360525], [4.126252, 3.989729, 13.293428], [4.126252, 3.989729, 16.226331], [4.126252, 3.989729, 19.159234], [-1.259153, 7.854132, 13.293428], [-1.259153, 7.854132, 16.226331], [-1.259153, 7.854132, 19.159234], [1.285069, 8.00243, 10.360525], [1.285069, 8.00243, 13.293428], [1.285069, 8.00243, 16.226331], [1.285069, 8.00243, 19.159234], [1.501941, 0.016447, 13.293428], [1.501941, 0.016447, 16.226331], [1.501941, 0.016447, 19.159234], [2.943689, 4.03186, 11.826977], [2.943689, 4.03186, 14.75988], [2.943689, 4.03186, 17.692783], [-0.076589, 7.812002, 11.826977], [-0.076589, 7.812002, 14.75988], [-0.076589, 7.812002, 17.692783], [-0.076589, 7.812002, 0.0], [1.382361, 1.890071, 10.360525], [1.382361, 1.890071, 13.293428], [1.382361, 1.890071, 16.226331], [1.382361, 1.890071, 19.159234], [1.484739, 9.953791, 13.293428], [1.484739, 9.953791, 16.226331], [1.484739, 9.953791, 19.159234], [4.347269, 1.083007, 11.826977], [4.347269, 1.083007, 14.75988], [4.347269, 1.083007, 17.692783], [-1.480169, 10.760854, 11.826977], [-1.480169, 10.760854, 14.75988], [-1.480169, 10.760854, 17.692783], [-1.480169, 10.760854, 0.0], [-0.021219, 4.838923, 10.360525], [-0.021219, 4.838923, 13.293428], [-0.021219, 4.838923, 16.226331], [-0.021219, 4.838923, 19.159234], [2.888319, 7.004938, 13.293428], [2.888319, 7.004938, 16.226331], [2.888319, 7.004938, 19.159234]]}, "structure_after_relaxing_A": {"symbols": ["O", "O", "O", "O", "O", "O", "O", "O", "O", "O", "O", "O", "O", "O", "O", "O", "O", "O", "O", "O", "O", "O", "O", "O", "O", "O", "O", "O", "O", "O", "O", "O", "O", "O", "O", "O", "O", "O", "O", "O", "O", "O", "Al", "Al", "Al", "Al", "Al", "Al", "Al", "Al", "Al", "Al", "Ga", "Ga", "Ga", "Ga", "Ga", "Ga", "Ga", "Ga", "Ga", "Ga", "Ga", "Ga", "Ga", "Ga", "Ga", "Ga", "Ga", "Ga", "O", "O", "O", "O", "O", "O", "O", "O", "O", "O", "O", "O", "O", "O", "O", "O", "O", "O", "O", "O", "O", "O", "O", "O", "O", "O", "O", "O", "O", "O", "O", "O", "O", "O", "O", "O", "O", "O", "O", "O", "O", "O", "Al", "Al", "Al", "Al", "Al", "Al", "Al", "Al", "Al", "Al", "Al", "Al", "Al", "Al", "Ga", "Ga", "Ga", "Ga", "Ga", "Ga", "Ga", "Ga", "Ga", "Ga", "Ga", "Ga", "Ga", "Ga"], "cell": [[5.785, 0.0, 0.0], [-2.9179, 11.843862, 0.0], [0.0, 0.0, 20.625686]], "positions": [[0.206692, 1.945487, 0.006411], [0.215928, 1.956834, 2.960499], [0.214861, 1.959592, 5.9203], [0.216435, 1.957939, 8.875439], [2.739755, 2.097621, 2.959893], [2.740147, 2.099738, 5.9203], [2.740131, 2.097722, 8.875713], [0.035936, 5.923576, 0.009798], [0.029443, 5.913832, 2.962247], [0.02911, 5.90892, 5.9203], [0.029636, 5.915188, 8.874269], [2.822112, 5.891857, 2.960529], [2.821825, 5.890413, 5.9203], [2.82351, 5.893105, 8.873741], [0.104189, 9.751482, -0.038728], [0.086413, 9.738598, 2.958576], [0.083096, 9.738866, 5.9203], [0.088463, 9.739367, 8.877961], [2.731946, 9.888482, 2.954287], [2.730902, 9.892472, 5.9203], [2.735077, 9.886256, 8.883017], [4.287846, 0.049179, 1.488487], [4.289339, 0.056645, 4.440225], [4.291411, 0.055303, 7.39739], [1.582828, 3.845403, 1.480212], [1.583098, 3.847667, 4.440225], [1.583866, 3.848722, 7.398815], [1.58377, 3.846329, 10.353553], [4.122661, 3.982229, 1.485243], [4.12092, 3.977496, 4.440225], [4.122204, 3.976353, 7.397523], [-1.266324, 7.832375, 1.480847], [-1.268194, 7.814347, 4.440225], [-1.268416, 7.818294, 7.396999], [-1.265567, 7.834334, 10.352988], [1.265988, 7.946499, 1.479632], [1.261799, 7.938604, 4.440225], [1.262143, 7.939381, 7.396627], [1.503934, 0.027381, 1.476818], [1.509262, 0.042509, 4.440225], [1.510536, 0.042042, 7.398759], [1.505631, 0.028537, 10.357733], [2.942846, 4.032649, 0.009721], [2.94234, 4.032414, 2.961044], [2.942292, 4.033036, 5.9203], [2.942248, 4.033692, 8.874405], [-0.097165, 7.784867, 2.963144], [-0.099669, 7.778063, 5.9203], [-0.095928, 7.785008, 8.873135], [1.385493, 1.905356, 1.480052], [1.387064, 1.915685, 4.440225], [1.388125, 1.914719, 7.398026], [1.503763, 9.958058, 1.464133], [1.494576, 9.956505, 4.440225], [1.495995, 9.957361, 7.402354], [1.504846, 9.958358, 10.370181], [4.351065, 1.108806, -0.003309], [4.356097, 1.136193, 2.960954], [4.355614, 1.136865, 5.9203], [4.356781, 1.137977, 8.874603], [-1.456472, 10.79948, 2.962818], [-1.458576, 10.804021, 5.9203], [-1.454742, 10.798725, 8.87465], [-0.025008, 4.832417, 1.483739], [-0.027605, 4.828384, 4.440225], [-0.027327, 4.828614, 7.398487], [2.884892, 6.981214, 1.485768], [2.879034, 6.974926, 4.440225], [2.879717, 6.978692, 7.395618], [2.88623, 6.982517, 10.347613], [0.207686, 1.946571, 11.825673], [0.199798, 1.932201, 14.75988], [0.198368, 1.935, 17.693164], [2.742763, 2.090489, 11.825516], [2.744019, 2.080499, 14.75988], [2.744131, 2.082495, 17.692589], [2.741857, 2.089762, 0.006372], [0.036877, 5.924488, 11.822717], [0.042991, 5.938378, 14.75988], [0.042882, 5.933049, 17.695149], [2.82464, 5.898612, 11.824965], [2.824108, 5.905484, 14.75988], [2.824214, 5.90426, 17.693281], [2.823185, 5.898109, 0.007182], [0.105865, 9.752208, 11.869355], [0.123081, 9.763363, 14.75988], [0.121128, 9.764156, 17.690937], [2.701796, 9.90186, 11.886845], [2.667302, 9.91166, 14.75988], [2.66632, 9.915483, 17.685696], [2.699308, 9.902893, -0.057037], [1.371443, 11.89305, 10.344722], [1.366234, 11.833703, 13.287287], [1.365159, 11.827415, 16.226331], [1.365549, 11.834452, 19.166764], [1.582922, 3.84403, 13.296857], [1.582031, 3.841432, 16.226331], [1.581929, 3.843324, 19.159801], [4.123497, 3.982065, 10.348443], [4.126198, 3.984617, 13.29206], [4.126252, 3.989729, 16.226331], [4.124192, 3.984973, 19.16446], [-1.259266, 7.83967, 13.295337], [-1.259153, 7.854132, 16.226331], [-1.259911, 7.836086, 19.160292], [1.266801, 7.946416, 10.353483], [1.282727, 7.995123, 13.295785], [1.285069, 8.00243, 16.226331], [1.282226, 7.994522, 19.157666], [1.50791, 0.029752, 13.301098], [1.501941, 0.016447, 16.226331], [1.505968, 0.030689, 19.156129], [2.943651, 4.033734, 11.823008], [2.943689, 4.03186, 14.75988], [2.94349, 4.03331, 17.693495], [-0.086075, 7.795242, 11.825379], [-0.076589, 7.812002, 14.75988], [-0.078345, 7.805071, 17.695392], [-0.087839, 7.794676, 0.006968], [1.387001, 1.906605, 10.353948], [1.385032, 1.898862, 13.296401], [1.382361, 1.890071, 16.226331], [1.38348, 1.900047, 19.159626], [1.47974, 9.951707, 13.309622], [1.484739, 9.953791, 16.226331], [1.47832, 9.951593, 19.142596], [4.352133, 1.110628, 11.834671], [4.347269, 1.083007, 14.75988], [4.346577, 1.084072, 17.693427], [-1.466979, 10.78118, 11.833561], [-1.480169, 10.760854, 14.75988], [-1.481833, 10.765067, 17.695535], [-1.468495, 10.781424, -0.000918], [-0.02453, 4.832009, 10.351056], [-0.022853, 4.836427, 13.295158], [-0.021219, 4.838923, 16.226331], [-0.024099, 4.8345, 19.162878], [2.885093, 7.001833, 13.290883], [2.888319, 7.004938, 16.226331], [2.883658, 6.998826, 19.164846]]}}, "run_times": ["r²SCAN relaxation of a strained layer in the DFT code, 2 runs (20 atoms): 31 to 40 s each on 16 vCPUs (AMD EPYC, Intel Xeon).", "r²SCAN bands and permittivity of a strained layer in the DFT code, 2 runs (20 atoms): 56 to 107 s each on 16 vCPUs (AMD EPYC).", "r²SCAN, HSE06, dielectric-dependent hybrid and spin–orbit levels of a strained layer in the DFT code, 2 runs (20 atoms): 77 to 101 s each on 16 vCPUs (AMD EPYC, Intel Xeon).", "r²SCAN relaxation of the superlattice (140 atoms): 108 s on 16 vCPUs (AMD EPYC)."]}